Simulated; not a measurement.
{"formula": "LuNiO3", "space_group": "P2_1/c", "property": "infrared spectrum", "method": {"name": "r²SCAN+U (U = 2.4 eV on Ni), from the harmonic vibrations at Γ and the Born charges, with those charges from Berry phases, and with the electronic permittivity in PBEsol+U (U = 6.2 eV on Ni)", "program": "dft", "known_error": "In our tests of r²SCAN on 200 measured infrared and Raman lines of 41 crystals, half of the frequencies were within 1.6% and nine in ten within 7%, soft ones worst, but no intensity was compared with a measurement; none of those tests was on a magnet."}, "notes": ["By symmetry, the optical modes are 12Ag + 12Bg, seen in Raman spectra alone; and 17Au + 16Bu, seen in infrared spectra alone.", "The lines are at their harmonic, transverse frequencies. Stability away from Γ wasn't calculated. Intensities are areas, averaged over directions and for a mole of the formula as it's written. A relative one has the largest as 100, and is null where symmetry forbids the line. Brackets give the direction of the field that is absorbed. Only the main shares of the kinetic energy are given. A line with no motion named may still stretch bonds.", "The remaining notes are on the crystal's structure and ground state.", "The measured crystal that matches it was made under high pressure, and may be only metastable at normal pressure.", "In our tests on oxides of divalent Mn or Ni, the gap in r²SCAN with a U was mostly too narrow, by up to 1.8 eV.", "r²SCAN+U can choose the wrong magnetic order, or give one to a crystal that really has none."], "caution": "Some of these results are doubtful; see the notes after them.", "values": {"infrared_active_lines": 33, "strongest_line_cm-1": 505, "its_intensity_km_per_mol": 430, "total_intensity_km_per_mol": 3465, "highest_polar_longitudinal_frequency_cm-1": 620, "lines": [{"frequency_cm-1": 80, "symmetry": "Au (∥ b)", "relative_intensity": 0, "raman_active": false, "kinetic_energy": "Lu 84%"}, {"frequency_cm-1": 102, "symmetry": "Bg", "relative_intensity": null, "raman_active": true, "kinetic_energy": "Lu 96%"}, {"frequency_cm-1": 107, "symmetry": "Ag", "relative_intensity": null, "raman_active": true, "kinetic_energy": "Lu 96%"}, {"frequency_cm-1": 117, "symmetry": "Au (∥ b)", "relative_intensity": 0, "raman_active": false, "kinetic_energy": "Lu 86%"}, {"frequency_cm-1": 127, "symmetry": "Ag", "relative_intensity": null, "raman_active": true, "kinetic_energy": "Lu 98%"}, {"frequency_cm-1": 133, "symmetry": "Bg", "relative_intensity": null, "raman_active": true, "kinetic_energy": "Lu 85%"}, {"frequency_cm-1": 134, "symmetry": "Bu (⊥ b)", "relative_intensity": 0, "raman_active": false, "kinetic_energy": "Lu 85%"}, {"frequency_cm-1": 136, "symmetry": "Ag", "relative_intensity": null, "raman_active": true, "kinetic_energy": "Lu 95%"}, {"frequency_cm-1": 162, "symmetry": "Bg", "relative_intensity": null, "raman_active": true, "kinetic_energy": "Lu 98%"}, {"frequency_cm-1": 172, "symmetry": "Bu (⊥ b)", "relative_intensity": 40, "raman_active": false, "kinetic_energy": "O 35%, Lu 33%, Ni 31%"}, {"frequency_cm-1": 178, "symmetry": "Bu (⊥ b)", "relative_intensity": 37, "raman_active": false, "kinetic_energy": "Ni 39%, Lu 36%, O 26%"}, {"frequency_cm-1": 179, "symmetry": "Au (∥ b)", "relative_intensity": 0, "raman_active": false, "kinetic_energy": "Ni 55%, O 32%"}, {"frequency_cm-1": 192, "symmetry": "Bu (⊥ b)", "relative_intensity": 0, "raman_active": false, "kinetic_energy": "Ni 74%, O 23%"}, {"frequency_cm-1": 200, "symmetry": "Au (∥ b)", "relative_intensity": 16, "raman_active": false, "kinetic_energy": "Ni 56%, Lu 30%"}, {"frequency_cm-1": 227, "symmetry": "Au (∥ b)", "relative_intensity": 5, "raman_active": false, "kinetic_energy": "Ni 78%, O 16%"}, {"frequency_cm-1": 267, "symmetry": "Bg", "relative_intensity": null, "raman_active": true, "kinetic_energy": "O 88%"}, {"frequency_cm-1": 270, "symmetry": "Au (∥ b)", "relative_intensity": 1, "raman_active": false, "kinetic_energy": "Ni 46%, O 45%"}, {"frequency_cm-1": 284, "symmetry": "Bu (⊥ b)", "relative_intensity": 37, "raman_active": false, "kinetic_energy": "Ni 73%, O 25%"}, {"frequency_cm-1": 284, "symmetry": "Au (∥ b)", "relative_intensity": 17, "raman_active": false, "kinetic_energy": "Ni 64%, O 35%"}, {"frequency_cm-1": 291, "symmetry": "Ag", "relative_intensity": null, "raman_active": true, "kinetic_energy": "O 94%"}, {"frequency_cm-1": 293, "symmetry": "Bu (⊥ b)", "relative_intensity": 6, "raman_active": false, "kinetic_energy": "Ni 73%, O 20%"}, {"frequency_cm-1": 301, "symmetry": "Bu (⊥ b)", "relative_intensity": 44, "raman_active": false, "kinetic_energy": "Ni 69%, O 28%"}, {"frequency_cm-1": 301, "symmetry": "Ag", "relative_intensity": null, "raman_active": true, "kinetic_energy": "O 98%"}, {"frequency_cm-1": 304, "symmetry": "Au (∥ b)", "relative_intensity": 43, "raman_active": false, "kinetic_energy": "Ni 75%, O 23%"}, {"frequency_cm-1": 316, "symmetry": "Au (∥ b)", "relative_intensity": 0, "raman_active": false, "kinetic_energy": "O 51%, Ni 44%"}, {"frequency_cm-1": 335, "symmetry": "Bg", "relative_intensity": null, "raman_active": true, "kinetic_energy": "O 99%"}, {"frequency_cm-1": 348, "symmetry": "Ag", "relative_intensity": null, "raman_active": true, "kinetic_energy": "O 99%"}, {"frequency_cm-1": 348, "symmetry": "Bu (⊥ b)", "relative_intensity": 0, "raman_active": false, "kinetic_energy": "O 69%, Ni 30%"}, {"frequency_cm-1": 352, "symmetry": "Bg", "relative_intensity": null, "raman_active": true, "kinetic_energy": "O 98%"}, {"frequency_cm-1": 364, "symmetry": "Au (∥ b)", "relative_intensity": 2, "raman_active": false, "kinetic_energy": "O 81%, Ni 18%"}, {"frequency_cm-1": 377, "symmetry": "Bu (⊥ b)", "relative_intensity": 0, "raman_active": false, "kinetic_energy": "O 56%, Ni 40%"}, {"frequency_cm-1": 395, "symmetry": "Ag", "relative_intensity": null, "raman_active": true, "kinetic_energy": "O 99%", "motion": "stretches Ni–O"}, {"frequency_cm-1": 422, "symmetry": "Bg", "relative_intensity": null, "raman_active": true, "kinetic_energy": "O 98%"}, {"frequency_cm-1": 434, "symmetry": "Au (∥ b)", "relative_intensity": 60, "raman_active": false, "kinetic_energy": "O 66%, Ni 34%"}, {"frequency_cm-1": 437, "symmetry": "Bu (⊥ b)", "relative_intensity": 22, "raman_active": false, "kinetic_energy": "O 72%, Ni 28%"}, {"frequency_cm-1": 447, "symmetry": "Ag", "relative_intensity": null, "raman_active": true, "kinetic_energy": "O 98%"}, {"frequency_cm-1": 449, "symmetry": "Bg", "relative_intensity": null, "raman_active": true, "kinetic_energy": "O 99%", "motion": "stretches Ni–O"}, {"frequency_cm-1": 457, "symmetry": "Au (∥ b)", "relative_intensity": 0, "raman_active": false, "kinetic_energy": "O 80%, Ni 19%"}, {"frequency_cm-1": 465, "symmetry": "Ag", "relative_intensity": null, "raman_active": true, "kinetic_energy": "O 100%", "motion": "stretches Ni–O"}, {"frequency_cm-1": 480, "symmetry": "Bg", "relative_intensity": null, "raman_active": true, "kinetic_energy": "O 100%", "motion": "stretches Ni–O"}, {"frequency_cm-1": 481, "symmetry": "Ag", "relative_intensity": null, "raman_active": true, "kinetic_energy": "O 100%", "motion": "stretches Ni–O"}, {"frequency_cm-1": 483, "symmetry": "Bu (⊥ b)", "relative_intensity": 51, "raman_active": false, "kinetic_energy": "O 81%, Ni 18%"}, {"frequency_cm-1": 505, "symmetry": "Bu (⊥ b)", "relative_intensity": 100, "raman_active": false, "kinetic_energy": "O 72%, Ni 28%", "motion": "stretches Ni–O"}, {"frequency_cm-1": 507, "symmetry": "Ag", "relative_intensity": null, "raman_active": true, "kinetic_energy": "O 100%"}, {"frequency_cm-1": 511, "symmetry": "Au (∥ b)", "relative_intensity": 42, "raman_active": false, "kinetic_energy": "O 92%", "motion": "stretches Ni–O"}, {"frequency_cm-1": 524, "symmetry": "Bg", "relative_intensity": null, "raman_active": true, "kinetic_energy": "O 99%", "motion": "stretches Ni–O"}, {"frequency_cm-1": 525, "symmetry": "Bg", "relative_intensity": null, "raman_active": true, "kinetic_energy": "O 99%", "motion": "stretches Ni–O"}, {"frequency_cm-1": 532, "symmetry": "Ag", "relative_intensity": null, "raman_active": true, "kinetic_energy": "O 100%"}, {"frequency_cm-1": 534, "symmetry": "Au (∥ b)", "relative_intensity": 49, "raman_active": false, "kinetic_energy": "O 86%", "motion": "stretches Ni–O"}, {"frequency_cm-1": 545, "symmetry": "Bu (⊥ b)", "relative_intensity": 11, "raman_active": false, "kinetic_energy": "O 99%"}, {"frequency_cm-1": 548, "symmetry": "Bu (⊥ b)", "relative_intensity": 6, "raman_active": false, "kinetic_energy": "O 84%, Ni 16%", "motion": "stretches Ni–O"}, {"frequency_cm-1": 557, "symmetry": "Bg", "relative_intensity": null, "raman_active": true, "kinetic_energy": "O 100%"}, {"frequency_cm-1": 564, "symmetry": "Au (∥ b)", "relative_intensity": 67, "raman_active": false, "kinetic_energy": "O 89%", "motion": "stretches Ni–O"}, {"frequency_cm-1": 575, "symmetry": "Au (∥ b)", "relative_intensity": 0, "raman_active": false, "kinetic_energy": "O 81%, Ni 19%", "motion": "stretches Ni–O"}, {"frequency_cm-1": 581, "symmetry": "Bu (⊥ b)", "relative_intensity": 60, "raman_active": false, "kinetic_energy": "O 89%", "motion": "stretches Ni–O"}, {"frequency_cm-1": 599, "symmetry": "Bu (⊥ b)", "relative_intensity": 85, "raman_active": false, "kinetic_energy": "O 83%, Ni 17%", "motion": "stretches Ni–O"}, {"frequency_cm-1": 604, "symmetry": "Au (∥ b)", "relative_intensity": 1, "raman_active": false, "kinetic_energy": "O 77%, Ni 22%", "motion": "stretches Ni–O"}]}, "structure": {"cell": {"a": 5.107, "b": 5.483, "c": 8.932, "beta": 124.67}, "sites": [["Lu", "4e", 0.2272, 0.0776, 0.7494], ["Ni", "2a", 0, 0, 0], ["Ni", "2d", 0.5, 0, 0.5], ["O", "4e", 0.143, 0.187, 0.4458], ["O", "4e", 0.2604, 0.7028, 0.4422], ["O", "4e", 0.3696, 0.0373, 0.2567]], "relaxed_in": "r²SCAN+U (U = 2.4 eV on Ni)", "starting_structure": "a measured one from the Crystallography Open Database"}, "ground_state": {"method": "r²SCAN+U", "program": "dft", "energy_above_hull_meV_per_atom": 0, "magnetic_order": "ferromagnetic"}, "notes_on_the_results": {"notes": ["HSE06 gave no electronic permittivity. The response to a field didn't converge with the k-points of our usual mesh, and no finer one was run. So PBEsol stood in for HSE06, with a U of 6.2 eV on Ni. In our tests PBEsol+U's value was 8 to 34% above HSE06's in seven magnets, and 81% in one with a narrow gap, so it doesn't compare well with another crystal's in HSE06.", "The second strongest line, at 599 cm⁻¹, is 85% as strong as the strongest, so a small error could make them change places.", "The Born charges, as means over directions and each element's atoms, are 3.88 for Lu, 2.32 for Ni and −2.07 for O."]}, "run_times": {"this_property": ["r²SCAN+U finite-difference Γ-point phonons with their ground state (20 atoms, 200 k-points, spin-polarised): 45 min on 16 vCPUs (AMD EPYC).", "r²SCAN+U single point with Berry-phase polarisation, 31 runs (20 atoms, 280 k-points, spin-polarised): 2.7 to 9.2 min each on 16 vCPUs, summing to 2.9 h.", "HSE06 single point (20 atoms, 36 k-points, spin-polarised): 4.9 min on 16 vCPUs (Intel Xeon).", "HSE06 DFPT permittivity and Born charges with their ground state (20 atoms, 36 k-points, spin-polarised): 65 min on 32 vCPUs (Intel Xeon).", "PBEsol+U single point, 12 runs (20 atoms, spin-polarised): from 17 s (24 k-points, light settings) to 91 s (54 k-points) on 4 vCPUs, summing to 9.3 min.", "PBEsol+U single point (20 atoms, 200 k-points, spin-polarised): 47 s on 16 vCPUs (AMD EPYC).", "PBEsol+U search for the lowest filling of the orbitals, 2 runs (20 atoms, 12 k-points, spin-polarised, light settings): 16 to 52 s each on 4 vCPUs.", "PBEsol+U single point with band energies, 3 runs (20 atoms, 200 k-points, spin-polarised): from 28 s (bands at 20 k-points) to 2.6 min (bands at 203 k-points) on 16 vCPUs, summing to 4.1 min.", "PBEsol+U DFPT permittivity and Born charges with their ground state (20 atoms, 200 k-points, spin-polarised): 40 min on 32 vCPUs (Intel Xeon).", "Together these used 118 vCPU-hours."]}}